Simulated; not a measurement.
{"formula": "CaAuAl", "space_group": "Pnma", "property": "barrier to an atom's migration", "of": {"atom": "Al", "mechanism": "vacancy", "path": "the easiest"}, "method": {"name": "r²SCAN in a supercell, on paths from nudged elastic bands in the learned potential PET-MAD", "program": "The DFT code, with UPET 0.3.1 and ASE 3.30 for the paths", "known_error": ""}, "notes": ["The barrier is the least energy, above the lowest form of one isolated vacancy, at which the hops that were found join into an endless path. The energy to make the vacancy, its binding to other defects, and zero-point motion are left out.", "The supercell has 48 atoms and repeats every 10.6 Å, with the crystal's lattice held. The vacancy is neutral, since the crystal is a metal.", "The potential's own figures and the size corrections come from structures that the learned potential PET-MAD relaxed and DFT didn't. The potential was trained on r²SCAN.", "Each energy has its own size correction, for the strain between the defect and its periodic copies, which the potential finds in a cell of 288 atoms.", "The search follows a limited number of forms and hops, and can miss a lower path.", "Fixed settings of the search for hops, unless a run says otherwise: BFGS relaxes the defect's forms to 0.015 eV/Å or for 150 steps, whichever comes first. Each hop is first relaxed halfway along, in up to 5 of the roomiest ways past the atoms in between. Only hops that may bear on a barrier, and a few more, get a band, by one of those ways. Another way gets one only if its middle lies below that band's top, so a lower way can be missed. A band starts with 5 to 9 images between its ends, and has springs of 1 eV/Å² and the improved tangent. FIRE moves it to 0.3 eV/Å or for 25 steps, and then, with its top image climbing and looser limits for the others, to 0.04 eV/Å or for 80 steps. A band that passes a resting place is split there. A top image that hasn't settled is then moved on its own, by BFGS. A hop is given up if its ends relax to other places, if over 0.12 eV/Å is left on its top image, or if an atom jumps over 2.2 Å between images. In a larger cell BFGS relaxes each form and saddle to 0.01 eV/Å or for 110 steps, with a saddle kept from moving along its unstable mode, or along its band if none is found. It counts as lost there if its fastest atom's distance to one of its 4 nearest neighbours changes by over 0.3 Å. Any band still running 120 minutes into the search is stopped, and so is any relaxation at 180 minutes.", "Fixed settings of the denser bands in PET-MAD: up to 12 hops that still have no saddle, and may decide the easiest path or the barrier that was asked for, get such bands from two starts, and keep the lower. Those have 7 to 35 images between their ends, whatever number the run has set, and springs of 5 eV/Å². FIRE moves them whole for up to 250 steps, and only then do their top images climb, by BFGS. They are given up 220 minutes into the search, and in this potential the search's other two limits on time are 180 minutes longer than usual.", "Fixed settings of DFT's correction of a hop: it takes up to 10 quasi-Newton steps, which start from the potential's force constants and move no atom over 0.2 Å. They end once the next is predicted to change the energy by under 0.02 eV, or 0.06 after the last that is allowed, and that change is added. A saddle whose first forces reach 0.15 eV/Å (rms) is also tested by a step off it, if any step is left.", "The values leave out spin–orbit coupling."], "caution": "Some of these results are doubtful; see the notes after them.", "structure": {"cell": {"a": 7.286, "b": 4.511, "c": 7.758}, "sites": [["Ca", "4c", 0.0164, 0.25, 0.1808], ["Au", "4c", 0.2909, 0.25, 0.8839], ["Al", "4c", 0.1513, 0.25, 0.5662]], "relaxed_in": "r²SCAN", "starting_structure": "a calculated one from the Materials Project"}, "values": {"barrier_eV": 1.68, "path_crosses_the_crystal": "along b", "hops_calculated_in_DFT": [{"between": "two Al sites", "length_Å": 3.32, "saddle_above_the_lowest_form_eV": 1.68}], "neighbours_of_the_moving_atom": {"at_the_limiting_saddle": "2 Au at 2.41 Å and 2 Ca at 2.96 Å", "nearest_other_atom_there": "Al at 3.54 Å", "nearest_Au_there_had_they_not_moved": "2.10 Å", "nearest_Au_when_it_is_on_its_lattice_site": "4 at 2.65 to 2.70 Å"}, "size_correction_in_the_barrier_eV": -0.04, "by_the_learned_potential_alone": {"barrier_eV": 1.61, "energies_along_the_limiting_hop_without_size_correction_eV": [0.0, 0.22, 0.79, 1.39, 1.65, 1.39, 0.77, 0.23, 0.01], "limiting_hop_bows_by_Å": 0.0}}, "ground_state": {"method": "r²SCAN", "program": "dft", "energy_above_hull_meV_per_atom": 0, "magnetic_order": "none"}, "notes_on_the_results": {"notes": ["For the vacancy, DFT's energy is that of a structure which the potential relaxed and DFT didn't, since DFT's forces on it were already small. Only hops between Al's own sites were tried, though in an alloy a path through another element's may be lower.", "On the potential's vacancy and saddle, r²SCAN found forces of 0.06 eV/Å (rms). Relaxing the saddle in r²SCAN moved atoms by up to 0.06 Å. That took 1 step for the saddle.", "Of 6 candidate hops, the potential has a finished band for 4. With no correction for the cell's size, it has the limiting hop's top at 1.65 eV. The lowest hops that this calculation left to the potential are one of 4.51 Å along b, with its top at 2.87 eV; one of 4.63 Å in the ac plane, at 2.92 eV; one of 4.71 Å, at 3.91 eV. Those with no finished band include one of 6.11 Å in the ac plane, whose roughly relaxed middle lies at 4.05 eV.", "No barrier is given for all three directions, since the lowest path that was found between Al's own sites needs a hop of 4.63 Å, while Ca's lie 3.15 Å from them, so that a cycle of jumps through those, which isn't tried, may be lower.", "In the supercell the potential has 1.65 eV for the saddle that limits its own easiest path, and on the same structures, with no atom moved, a second potential, PET-OMat, has 1.79 eV."]}, "run_times": {"this_property": ["The learned potential PET-MAD, relaxations and nudged elastic bands for a vacancy's hops, then single points of the smaller cell in PET-OMat (47 atoms, at least 4 paths, minima and saddles relaxed again with 287 atoms): 2.8 min on 16 vCPUs (Intel Xeon).", "The learned potential PET-MAD, finite-difference Hessian to precondition DFT's steps, 2 runs (47 atoms): 35 to 36 s each on 4 vCPUs (AMD EPYC).", "r²SCAN single point, 3 runs (47 atoms, 4×4×4 k-mesh): 62 to 73 s each on 16 vCPUs (AMD EPYC), summing to 3.4 min.", "Together these used 1.7 vCPU-hours."]}}